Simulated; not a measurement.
{"formula": "K6MnS4", "space_group": "P6_3mc", "property": "electronic permittivity and Born charges", "method": {"name": "HSE06 perturbation theory, with the ions held, on the structure from r²SCAN+rVV10, in its magnetic order", "program": "dft", "known_error": "In our tests of HSE06 on 15 magnetic insulators, beside four in which it gave no value or didn't finish, the electronic permittivity was typically 6% from the measured one, and no crystal's mean error was much over 10%, except in two compounds of Eu, whose values were 20 and 51% too high."}, "notes": ["The indices and the reflectance, at normal incidence, hold well below the gap and above the vibrations, and the polarisability is by Clausius and Mossotti's relation. A single permittivity is a mean over directions, and the single index and the reflectance follow from the mean electronic permittivity. The principal indices are listed lowest first, and the birefringence is their spread.", "Tensors have x along a and y in the plane of a and b, and a Born tensor is that of the atom at its site's listed position, with a row for each direction of the field. An element's sites are numbered in the structure's order.", "The structure's stability wasn't tested in HSE06.", "The remaining notes are on the crystal's structure and ground state.", "Without a U, the gap in r²SCAN+rVV10 of a compound with moments on an open d shell can be several times too narrow.", "r²SCAN+rVV10 can choose the wrong magnetic order, or give one to a crystal that really has none."], "structure": {"cell": {"a": 9.815, "c": 7.583}, "sites": [["K", "6c", 0.1467, 0.8533, 0], ["K", "6c", 0.4717, 0.5283, 0.3199], ["Mn", "2b", "1/3", "2/3", 0.704], ["S", "2b", "1/3", "2/3", 0.0272], ["S", "6c", 0.196, 0.804, 0.6048]], "relaxed_in": "r²SCAN+rVV10", "starting_structure": "a measured one from the Crystallography Open Database"}, "values": {"electronic_permittivity": 3.25, "refractive_index": 1.8, "principal_refractive_indices": [1.799, 1.799, 1.812], "birefringence": 0.014, "reflectance_below_the_gap": 0.082, "electronic_polarisability_Å3_per_formula_unit": 32.4, "electronic_permittivity_tensor": [[3.24, 0, 0], [0, 3.24, 0], [0, 0, 3.28]], "born_charges_e": [{"site": "K1", "mean": 1.06, "tensor": [[1.02, 0.11, -0.07], [0.11, 1.15, 0.04], [-0.12, 0.07, 1.0]]}, {"site": "K2", "mean": 1.06, "tensor": [[1.15, -0.22, -0.12], [-0.22, 0.89, 0.07], [-0.07, 0.04, 1.16]]}, {"site": "Mn", "mean": 1.55, "tensor": [[1.54, 0, 0], [0, 1.54, 0], [0, 0, 1.57]]}, {"site": "S1", "mean": -1.96, "tensor": [[-1.68, 0, 0], [0, -1.68, 0], [0, 0, -2.51]]}, {"site": "S2", "mean": -1.99, "tensor": [[-2.13, 0.13, -0.23], [0.13, -1.98, 0.13], [-0.19, 0.11, -1.84]]}]}, "ground_state": {"method": "r²SCAN+rVV10", "program": "dft", "energy_above_hull_meV_per_atom": 0, "magnetic_order": "antiferromagnetic"}, "run_times": {"this_property": ["HSE06 single point (22 atoms, 12 k-points, spin-polarised): 66 s on 16 vCPUs (AMD EPYC).", "HSE06 DFPT permittivity and Born charges with their ground state (22 atoms, 12 k-points, further k-points of its own for the field's response, spin-polarised): 5.1 min on 32 vCPUs (AMD EPYC).", "Together these used 3.0 vCPU-hours."]}}